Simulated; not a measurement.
{"formula": "Sc4PdPt2Zn", "space_group": "R-3m", "property": "Bader charges", "method": {"name": "r²SCAN, with Bader's analysis of the density", "program": "our DFT code", "known_error": "In our tests on over 100 crystals, our DFT code's and VASP's mean charges of an element differed by 0.01 e in the median, and by about 0.3 e at most, in perchlorates, where our DFT code's match a calculation with all the electrons."}, "notes": ["A Bader charge is not an oxidation state: in a salt it's usually smaller, and in an alloy it also counts how the atoms share the space.", "Our own script averages the atoms' charges, and gives any maximum of the density on a bond between two like atoms of a non-metal or metalloid to those atoms.", "Electrons between the atoms, as in an electride, count as an atom's unless the density has a maximum there.", "The values leave out spin–orbit coupling."], "values": {"mean_charges_e": {"Sc": 1.62, "Pd": -1.34, "Pt": -2.18, "Zn": -0.79}, "mean_basin_volumes_Å3": {"Sc": 10.7, "Pd": 23.1, "Pt": 28.7, "Zn": 19.7}}, "structure": {"cell": {"a": 4.657, "c": 22.803}, "sites": [["Sc", "6c", 0, 0, 0.124], ["Sc", "6c", 0, 0, 0.374], ["Pd", "3a", 0, 0, 0], ["Pt", "6c", 0, 0, 0.2486], ["Zn", "3b", 0, 0, 0.5]], "relaxed_in": "r²SCAN", "starting_structure": "a calculated one from the Alexandria database"}, "ground_state": {"method": "r²SCAN", "program": "our DFT code", "energy_above_hull_meV_per_atom": 3, "magnetic_order": "none"}, "run_times": {"this_property": ["Our DFT code, r²SCAN single point with Bader charges (8 atoms, 784 k-points): 24 s on 4 vCPUs (AMD EPYC)."]}}